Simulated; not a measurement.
{"formula": "Ni20AlB14", "space_group": "Fm-3m", "property": "vacancy", "of": {"defect": "Al vacancy", "charge": 0}, "method": {"name": "r²SCAN supercell, relaxed in a fixed cell", "program": "dft", "known_error": "In 25 pure metals the vacancy's energy was 0.3 eV from the measured one on average and up to 1.1 eV off; no alloy or metallic compound was checked, and of magnetic compounds only two oxides, whose O vacancies were 0.3 and 0.9 eV too high."}, "notes": ["It is in a supercell of 140 atoms that repeats every 10.6 Å.", "In the compound the chemical potential of Al is at most its element's, and wherever it is lower, the vacancy costs less by as much."], "structure": {"cell": {"a": 10.579}, "sites": [["Ni", "32f", 0.3784, 0.3784, 0.3784], ["Ni", "48h", 0, 0.1672, 0.1672], ["Al", "4a", 0, 0, 0], ["B", "24e", 0.2765, 0, 0], ["B", "32f", 0.1895, 0.1895, 0.1895]], "relaxed_in": "r²SCAN", "starting_structure": "a calculated one from the Materials Project"}, "values": {"formation_energy_with_its_atom_put_in_its_element_eV": 2.74, "the_same_with_no_atom_moved_eV": 2.82, "element_as": "fcc Al (space group Fm-3m)", "change_of_net_moment_muB": 0.0}, "ground_state": {"method": "r²SCAN", "program": "dft", "energy_above_hull_meV_per_atom": 32, "magnetic_order": "none"}, "notes_on_the_results": {"notes": ["Relaxing moves the nearest atoms: 12 Ni by 0.01 Å inwards; 6 B by 0.05 Å inwards.", "A learned potential (PET-OMat) gave DFT its first guess, and found no other low minimum by pushing the atoms around this vacancy."]}, "run_times": {"this_property": ["Choice of a supercell: 1 s on 16 vCPUs (AMD EPYC).", "The learned potential PET-OMat, relaxations of a supercell with a vacancy (139 atoms, 1 defect position): 60 s on 16 vCPUs (AMD EPYC).", "r²SCAN relaxation in a fixed cell (139 atoms, 3×3×3 k-mesh, 5 steps): 21 s on 16 vCPUs (AMD EPYC).", "r²SCAN relaxation in a fixed cell (140 atoms, 3×3×3 k-mesh, 4 steps): 5 s on one H100 GPU.", "r²SCAN single point, 5 runs: from 11 s (35 atoms, 108 k-points) to 5.6 min (139 atoms, 3×3×3 k-mesh, spin-polarised) on 4 vCPUs, summing to 9.9 min.", "r²SCAN single point (139 atoms, 128 k-points): 54 s on 16 vCPUs (AMD EPYC).", "Together these used 76 vCPU-minutes and 5 s of an H100.", "Its runs, timed or not, include those on the perfect crystal, but not any shared ones behind its element's energy."]}}